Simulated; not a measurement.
{"material": "amorphous SiO₂/largely crystalline HfO₂ with an oxide layer of Ba", "family": "dipole layers between amorphous silica and largely crystalline hafnia", "design": {"dopant": "Ba", "codopant": null, "share": 50}, "added_cations_1e14_per_cm2": {"Ba": 7.26}, "method": "Learned potentials made this structure. NEP89 quenched the two films, and PET-MAD relaxed them, and then, with every mass set to 25 u, melted the middle of the stack at 5000 K, held it at 3200 K for 4.5 ps, cooled it to 1400 K in 9 ps and then to 100 K, and relaxed it. r²SCAN at 500 eV (PAW, Γ point, dipole correction) then relaxed it for up to 12 steps, towards 0.12 eV/Å. Atoms tagged 0 stayed where the potentials put them, and those tagged 2 moved as one body. The undoped stacks' and crystalline oxides' values were calculated beforehand in the DFT code, with the same PAW files. A threshold shift is the vacuum step of a blank, which is the same stack with a layer of HfO₂, less this stack's.", "check_against_measurements": "This method missed its check: for six elements, differences between mean shifts were 0.32 V off, where 0.25 was allowed and predicting no change gives 0.44. That supports a large change's direction, and not its size. The other quantities are unchecked. No measured shift was compared for Ba.", "limits": "There is no silicon channel, gate metal or fixed charge, and the layer was put at the interface by hand. The potentials have no explicit long-range electrostatics. PET-MAD's energies favour large dipoles more than r²SCAN's do, so it probably exaggerates differences between layers. The slab's free faces can set its gap. The melt's height is fixed by an assumed volume for each oxide, which the added thickness mostly repeats.", "note": "This is one small glass. Its step scatters from glass to glass by 0.6 to 1.2 V, depending on the layer, so only the mean of many is a prediction. A state's shares are as the DFT code divides it among the atoms, and another division would give other shares.", "zero_of_the_shifts": "The blank only adds HfO₂ to HfO₂, which should shift nothing, yet its vacuum step lies 0.26 ± 0.05 V from that of the stack with no layer, for an unknown cause. So the zero of these shifts is unsure by about that much, and those from the blank were mostly more negative than the measured ones.", "threshold_shift_of_all_cells_V": {"mean": -1.329, "standard_error": 0.079, "cells": 126, "mean_from_the_stack_with_no_layer": -1.066}, "r2SCAN": {"vacuum_step_hafnia_less_silica_eV": -0.948, "slab_gap_eV": 3.757, "highest_filled_state_shares": {"Si": 0.04, "O": 0.94, "Hf": 0.0, "Ba": 0.02}, "lowest_empty_state_shares": {"Si": 0.03, "O": 0.52, "Hf": 0.09, "Ba": 0.36}, "threshold_shift_V": -0.457, "largest_force_left_eV_per_angstrom": 0.614, "dopants": {"Ba": {"effective_coordination_number": 4.85, "oxygen_bond_angstrom": 2.638, "share_of_its_oxygens_on_Si": 0.58, "share_of_its_oxygens_on_Hf": 0.61}}, "Si_O_Si_bridges": 40, "oxygens_on_one_Si": 16, "O_O_bonds": 0}, "structure_from_the_learned_potentials": {"cell_angstrom": [10.5, 10.5, 30.0], "elements": "Si O Si O O Si Si O Si O O O O Si O Si O O O O Si O Si O O Si Si Si O O O O Si O O Si O O O Si O O O Si O Si O O O O O O O Si Si O O O O O O O Si Si Si O Si O O Si O O O Hf O O O Hf Hf O Hf O O O O O O O O O O Hf O O O Hf O O O Hf O O O O O Hf O O O Hf O Hf O Hf Hf O Hf O O O O O Hf Hf O Hf Hf O O O Hf O Hf Hf O O Hf O O O Hf O Hf Hf Ba O Ba O Ba Ba O O O Ba Ba Ba O Ba O O", "tags": "0000110001101111111110100001111010101101010011010100110011100000000011001221112122121221222111111121221122212212212212111222111122122112212221111111111111111111", "positions_angstrom": [[4.75, 7.036, 8.824], [2.42, 5.132, 6.078], [0.911, 1.338, 6.343], [9.968, 1.146, 5.574], [8.193, 8.928, 11.056], [7.246, 5.588, 9.448], [4.015, 5.354, 6.456], [6.361, 6.863, 9.034], [9.177, 10.267, 6.007], [10.063, 8.113, 9.716], [5.153, 1.106, 12.055], [8.077, 5.046, 8.177], [0.46, 2.299, 12.72], [3.9, 0.78, 11.051], [6.634, 4.42, 10.286], [9.101, 7.587, 10.857], [3.408, 4.707, 10.291], [3.602, 0.371, 16.372], [3.465, 9.806, 11.523], [2.078, 8.74, 9.687], [2.003, 4.717, 9.605], [4.184, 5.686, 8.065], [3.044, 8.34, 10.947], [8.884, 2.545, 8.289], [4.571, 6.675, 5.668], [6.017, 2.934, 6.431], [1.333, 4.062, 6.672], [10.12, 8.367, 13.375], [9.87, 7.216, 12.248], [6.874, 1.384, 10.092], [2.468, 7.451, 12.092], [9.097, 10.41, 7.647], [9.015, 10.304, 11.401], [2.568, 8.235, 5.687], [2.733, 1.843, 11.371], [8.727, 3.839, 7.315], [6.905, 2.903, 12.559], [4.45, 0.811, 9.52], [7.56, 3.459, 6.226], [4.856, 9.888, 16.767], [10.188, 4.301, 6.678], [10.134, 9.801, 12.521], [1.618, 2.688, 5.837], [0.97, 7.788, 9.04], [1.315, 6.205, 9.297], [10.373, 0.207, 17.4], [4.386, 8.223, 7.764], [9.064, 8.138, 14.573], [6.209, 0.022, 7.683], [9.618, 0.689, 10.129], [0.701, 8.116, 7.505], [10.209, 9.089, 5.486], [1.06, 3.881, 10.728], [1.725, 3.01, 12.018], [6.171, 10.5, 6.053], [0.667, 1.459, 7.943], [8.382, 6.219, 10.483], [2.534, 3.893, 13.088], [4.297, 7.515, 10.286], [5.818, 1.536, 5.591], [7.659, 10.104, 5.477], [1.819, 3.884, 8.193], [4.148, 8.184, 6.141], [5.887, 1.155, 8.792], [1.2, 8.951, 6.201], [4.926, 4.071, 6.038], [9.696, 1.158, 8.533], [5.078, 9.391, 5.551], [7.968, 0.679, 12.259], [6.675, 1.553, 11.749], [1.77, 10.483, 6.213], [5.759, 2.565, 8.001], [6.775, 7.72, 20.878], [4.267, 2.624, 24.099], [0.266, 9.627, 22.51], [4.241, 4.154, 20.569], [0.955, 8.308, 14.286], [0.714, 9.619, 20.308], [6.932, 7.874, 22.996], [9.204, 3.227, 17.69], [4.269, 6.122, 24.098], [3.123, 0.874, 24.521], [7.161, 9.181, 18.82], [5.566, 7.872, 24.468], [1.549, 6.277, 18.777], [0.268, 6.126, 22.51], [5.517, 9.626, 22.512], [10.021, 0.256, 19.015], [0.314, 4.373, 24.465], [8.042, 2.624, 22.707], [8.045, 6.124, 22.705], [3.039, 7.522, 18.228], [1.638, 7.877, 20.942], [4.085, 1.398, 20.175], [6.798, 4.316, 20.871], [2.688, 2.882, 20.488], [1.241, 1.08, 17.155], [6.754, 0.914, 20.779], [8.373, 4.374, 24.518], [5.35, 6.051, 20.288], [5.514, 2.625, 22.512], [3.125, 7.875, 24.52], [1.327, 4.357, 20.87], [6.698, 6.035, 18.717], [0.263, 2.623, 22.508], [9.518, 2.623, 24.095], [3.122, 4.374, 24.523], [9.788, 8.094, 20.184], [5.564, 4.373, 24.468], [9.521, 9.623, 24.099], [1.499, 1.003, 20.834], [9.518, 6.123, 24.096], [0.316, 0.875, 24.467], [8.792, 5.072, 17.409], [1.682, 4.374, 22.995], [2.795, 9.625, 22.708], [5.44, 4.711, 17.342], [5.517, 6.123, 22.511], [2.011, 7.089, 16.465], [2.264, 9.485, 18.937], [0.298, 9.15, 17.19], [8.375, 0.876, 24.523], [4.269, 9.624, 24.097], [6.932, 0.874, 22.997], [7.14, 4.91, 16.275], [8.131, 7.532, 19.253], [0.462, 6.246, 20.363], [10.204, 5.519, 16.066], [2.792, 2.625, 22.71], [2.796, 6.123, 22.708], [5.74, 2.653, 20.287], [5.565, 0.876, 24.47], [1.681, 0.873, 22.993], [0.063, 7.56, 16.123], [9.306, 5.566, 19.42], [8.044, 9.624, 22.714], [1.683, 7.874, 22.994], [8.798, 7.292, 17.336], [8.374, 7.871, 24.522], [0.316, 7.875, 24.466], [6.931, 4.374, 22.994], [2.525, 2.738, 18.577], [2.972, 0.768, 18.28], [5.767, 9.552, 20.13], [1.777, 4.209, 16.782], [4.456, 7.919, 19.886], [7.441, 1.92, 15.873], [5.843, 3.0, 18.288], [6.897, 7.739, 15.705], [9.056, 3.653, 11.383], [9.404, 0.591, 16.19], [6.161, 10.158, 15.91], [4.438, 8.304, 16.8], [1.36, 0.58, 14.472], [9.428, 2.629, 20.151], [4.92, 4.544, 12.082], [4.896, 10.333, 18.377], [2.701, 6.281, 14.125], [4.223, 4.617, 15.865], [4.165, 5.811, 18.498]]}, "structure_after_r2SCAN": {"cell_angstrom": [10.5, 10.5, 30.0], "elements": "Si O Si O O Si Si O Si O O O O Si O Si O O O O Si O Si O O Si Si Si O O O O Si O O Si O O O Si O O O Si O Si O O O O O O O Si Si O O O O O O O Si Si Si O Si O O Si O O O Hf O O O Hf Hf O Hf O O O O O O O O O O Hf O O O Hf O O O Hf O O O O O Hf O O O Hf O Hf O Hf Hf O Hf O O O O O Hf Hf O Hf Hf O O O Hf O Hf Hf O O Hf O O O Hf O Hf Hf Ba O Ba O Ba Ba O O O Ba Ba Ba O Ba O O", "tags": "0000110001101111111110100001111010101101010011010100110011100000000011001221112122121221222111111121221122212212212212111222111122122112212221111111111111111111", "positions_angstrom": [[4.75, 7.036, 8.824], [2.42, 5.132, 6.078], [0.911, 1.338, 6.343], [9.968, 1.146, 5.574], [8.092, 8.971, 10.93], [7.248, 5.596, 9.445], [4.015, 5.354, 6.456], [6.361, 6.863, 9.034], [9.177, 10.267, 6.007], [10.114, 8.139, 9.797], [5.034, 1.251, 12.026], [8.077, 5.046, 8.177], [0.394, 2.446, 12.765], [3.824, 0.836, 11.002], [6.603, 4.451, 10.287], [9.041, 7.636, 10.852], [3.392, 4.696, 10.262], [2.792, 1.242, 16.361], [3.498, 9.83, 11.478], [2.118, 8.746, 9.614], [1.98, 4.724, 9.595], [4.184, 5.686, 8.065], [3.053, 8.379, 10.901], [8.884, 2.545, 8.289], [4.571, 6.675, 5.668], [6.017, 2.934, 6.431], [1.333, 4.062, 6.672], [9.831, 8.53, 13.402], [9.654, 7.31, 12.327], [6.83, 1.443, 10.105], [2.454, 7.501, 12.036], [9.097, 10.41, 7.647], [8.865, 10.356, 11.347], [2.568, 8.235, 5.687], [2.567, 1.802, 11.308], [8.727, 3.839, 7.315], [6.823, 2.997, 12.581], [4.424, 0.838, 9.488], [7.56, 3.459, 6.226], [4.115, 10.844, 16.718], [10.188, 4.301, 6.678], [9.987, 9.893, 12.448], [1.618, 2.688, 5.837], [0.97, 7.788, 9.04], [1.314, 6.209, 9.268], [9.657, 0.798, 17.161], [4.386, 8.223, 7.764], [8.727, 8.503, 14.54], [6.209, 0.022, 7.683], [9.548, 0.745, 10.124], [0.701, 8.116, 7.505], [10.209, 9.089, 5.486], [1.017, 3.922, 10.706], [1.687, 3.056, 12.0], [6.171, 10.5, 6.053], [0.667, 1.459, 7.943], [8.401, 6.237, 10.441], [2.558, 3.939, 13.009], [4.31, 7.521, 10.286], [5.818, 1.536, 5.591], [7.659, 10.104, 5.477], [1.819, 3.884, 8.193], [4.148, 8.184, 6.141], [5.887, 1.155, 8.792], [1.2, 8.951, 6.201], [4.926, 4.071, 6.038], [9.696, 1.158, 8.533], [5.078, 9.391, 5.551], [7.805, 0.692, 12.238], [6.568, 1.654, 11.758], [1.77, 10.483, 6.213], [5.759, 2.565, 8.001], [6.072, 8.584, 20.777], [3.517, 3.484, 23.986], [-0.484, 10.488, 22.398], [3.499, 5.004, 20.469], [0.673, 8.437, 14.274], [0.013, 10.374, 20.217], [6.183, 8.734, 22.883], [8.449, 3.984, 17.604], [3.519, 6.983, 23.985], [2.374, 1.735, 24.408], [6.434, 9.916, 18.604], [4.816, 8.733, 24.355], [0.454, 7.681, 18.442], [-0.481, 6.986, 22.397], [4.767, 10.487, 22.399], [9.332, 0.696, 18.782], [-0.436, 5.234, 24.352], [7.293, 3.484, 22.594], [7.295, 6.985, 22.592], [2.42, 8.331, 18.08], [0.972, 8.674, 20.837], [3.302, 2.309, 20.05], [6.036, 5.18, 20.768], [1.937, 3.79, 20.353], [0.397, 1.858, 17.026], [6.025, 1.748, 20.661], [7.623, 5.234, 24.405], [4.669, 6.878, 20.193], [4.764, 3.486, 22.399], [2.375, 8.735, 24.407], [0.632, 5.292, 20.73], [6.023, 6.875, 18.639], [-0.486, 3.483, 22.395], [8.768, 3.483, 23.982], [2.372, 5.235, 24.41], [9.028, 8.858, 20.272], [4.814, 5.233, 24.355], [8.771, 10.483, 23.986], [0.716, 1.824, 20.67], [8.768, 6.983, 23.982], [-0.433, 1.735, 24.354], [8.075, 5.856, 17.364], [0.932, 5.235, 22.882], [2.045, 10.485, 22.595], [4.708, 5.501, 17.255], [4.767, 6.984, 22.398], [1.727, 7.5, 16.381], [1.538, 10.288, 18.825], [-0.111, 9.95, 16.584], [7.625, 1.736, 24.41], [3.519, 10.485, 23.984], [6.182, 1.734, 22.884], [6.431, 5.741, 16.194], [7.458, 8.315, 19.192], [-0.268, 7.101, 20.218], [9.614, 6.051, 16.093], [2.042, 3.485, 22.597], [2.046, 6.983, 22.595], [4.999, 3.493, 20.204], [4.815, 1.736, 24.357], [0.931, 1.734, 22.88], [-0.241, 7.987, 16.267], [8.578, 6.309, 19.385], [7.294, 10.485, 22.601], [0.933, 8.734, 22.881], [8.34, 8.039, 17.36], [7.624, 8.732, 24.409], [-0.434, 8.736, 24.353], [6.181, 5.234, 22.881], [1.616, 3.576, 18.466], [2.163, 1.574, 18.289], [5.096, 10.358, 19.979], [0.839, 4.137, 16.183], [3.78, 8.773, 19.752], [6.74, 2.842, 15.758], [5.199, 3.869, 18.251], [6.676, 9.113, 15.769], [9.008, 3.601, 11.294], [8.39, 1.107, 16.227], [5.332, 11.241, 15.788], [3.753, 9.256, 16.721], [1.21, 0.571, 14.425], [8.702, 3.259, 19.985], [4.863, 4.821, 12.077], [4.179, 11.266, 18.318], [2.263, 6.405, 14.094], [3.526, 4.915, 15.878], [3.452, 6.612, 18.463]]}, "run_times": ["melt and quench of 2 cells with the learned potential PET-MAD, 64 runs (160 atoms): 2,282 to 7,462 s each on 4 vCPUs (AMD EPYC, Intel Xeon).", "r²SCAN relaxation, 126 runs (160 atoms): 100 to 864 s each on 16 vCPUs (AMD EPYC, Intel Xeon).", "HSE06 single point, 4 runs (160 atoms): 441 to 710 s each on 16 vCPUs (AMD EPYC, Intel Xeon)."]}